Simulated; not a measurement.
{"material": "β-Al₀.₂₅Ga₁.₇₅O₃/β-AlGaO₃ on β-Ga₂O₃(001)", "family": "junctions of β-Ga₂O₃'s alloys", "design": {"substrate": "beta-Ga2O3", "face": "001", "first": "beta-Al0.25Ga1.75O3", "second": "beta-AlGaO3"}, "junction": "β-Al₀.₂₅Ga₁.₇₅O₃/β-AlGaO₃ on β-Ga₂O₃(001)", "structure": "β-gallia", "substrate": "β-Ga₂O₃", "face": "(001)", "method": {"program": "dft", "version": "0.2.0 for most permittivities and relaxations of superlattices", "settings": "PAW at 520 eV. Each layer is relaxed in r²SCAN as a strained bulk crystal. Its band edges are those of a dielectric-dependent hybrid, which is PBE0 with its share of exact exchange set once to the inverse of the layer's electronic permittivity in r²SCAN. r²SCAN adds the shifts from a finer k-mesh and from spin–orbit coupling. The potentials at the atoms of an r²SCAN superlattice line up the two layers, whose middles are held while the interfaces relax, and the barriers are the mean of its two interfaces'."}, "check_against_measurements": {"summary": "The barrier for electrons was compared with 10 measured junctions of β-(Al,Ga)₂O₃ on β-Ga₂O₃ (Bhuiyan et al., 2020, 2021 and 2023; Wakabayashi et al., 2018), each a valence offset from photoemission plus measured gaps, with up to 52% Al, which was rounded to eighths. Its mean error was 0.07 eV in a value and 0.12 eV in a change between two junctions, but nine of the ten come from one laboratory and are uncertain by 0.15 to 0.2 eV, and four are on (100), which isn't offered here since its calculated value depends by up to 0.2 eV on where the alloy's cell is cut. The barrier for holes, on which the type of alignment rests, failed its check, and the face's effect, alloys with In or more Al, other substrates and the gaps are unchecked.", "properties": {"barrier for electrons": {"bar": "met", "least_change_taken_as_resolved": "0.2 eV"}}, "failed": {"barrier for holes": "an error in a change of 0.133 eV, against a bar of 0.06 and 0.125 for predicting no change"}}, "warnings": "An alloy is one small ordered cell, the interfaces are undoped, and the atoms don't vibrate. Whether a layer could be grown, or would relax its strain, separate or take another structure, is untested.", "definitions": "The barrier for electrons is the second layer's conduction edge less the first's, and that for holes is the first's valence edge less the second's. Of the four methods, the last is the result, and the only one that the check against measurements speaks of. The substrate only sets the lattice in the plane. Strain is positive under tension, against a lattice that in an alloy is interpolated linearly between calculated ones.", "barriers_from_the_first_layer_into_the_second_eV": {"r²SCAN": {"electrons": 0.656, "holes": -0.1}, "HSE06": {"electrons": 0.62, "holes": -0.079}, "dielectric-dependent hybrid": {"electrons": 0.72, "holes": 0.093}, "that hybrid with spin–orbit coupling": {"electrons": 0.72, "holes": 0.093}}, "calculated_alignment": "between straddling and staggered, as one barrier is under 0.1 eV", "layers": [{"material": "β-Al₀.₂₅Ga₁.₇₅O₃", "is_an_ordered_model_of_an_alloy": true, "strains_along_the_cell_vectors_in_the_plane_percent": [0.46, 0.53], "principal_strains_in_the_plane_percent": [0.46, 0.53], "strain_along_the_growth_percent": -0.31, "mean_bonds_A": {"Al–O": 1.949, "Ga–O": 1.999, "Ga–O in tetrahedra": 1.846}, "electronic_permittivity_r2scan": 3.67, "share_of_exact_exchange": 0.272, "orbitals_of_the_edges_r2scan": {"valence": {"O 2p": 0.985, "Ga 4p": 0.006, "Ga 3d": 0.006}, "conduction": {"O 2s": 0.313, "O 2p": 0.026, "Al 3s": 0.04, "Ga 4s": 0.609, "Ga 4p": 0.011}}, "gap_eV": {"r²SCAN": 3.146, "HSE06": 4.284, "dielectric-dependent hybrid": 5.231, "that hybrid with spin–orbit coupling": 5.231}, "structure_before_relaxing_A": {"symbols": ["O", "O", "O", "O", "O", "O", "O", "O", "O", "O", "O", "O", "Al", "Ga", "Ga", "Ga", "Ga", "Ga", "Ga", "Ga"], "cell": [[12.254, 0.0, 0.0], [0.0, 3.039, 0.0], [-1.379751, 0.0, 5.600458]], "positions": [[1.870137, 0.0, 0.61605], [7.997137, 1.5195, 0.61605], [5.723388, 0.0, 1.439318], [11.850388, 1.5195, 1.439318], [9.531107, 0.0, 2.4474], [3.404107, 1.5195, 2.4474], [1.343142, 0.0, 3.153058], [7.470142, 1.5195, 3.153058], [5.150861, 0.0, 4.16114], [-0.976139, 1.5195, 4.16114], [9.004112, 0.0, 4.984407], [2.877112, 1.5195, 4.984407], [7.654398, 0.0, 1.758544], [1.527398, 1.5195, 1.758544], [3.219851, 0.0, 3.841914], [9.346851, 1.5195, 3.841914], [10.868291, 0.0, 1.148094], [4.741291, 1.5195, 1.148094], [0.005958, 0.0, 4.452364], [6.132958, 1.5195, 4.452364]]}, "structure_after_relaxing_A": {"symbols": ["O", "O", "O", "O", "O", "O", "O", "O", "O", "O", "O", "O", "Al", "Ga", "Ga", "Ga", "Ga", "Ga", "Ga", "Ga"], "cell": [[12.254, 0.0, 0.0], [0.0, 3.039, 0.0], [-1.396486, 0.0, 5.599711]], "positions": [[1.843575, 0.0, 0.601526], [7.944416, 1.5195, 0.662049], [5.793474, 0.0, 1.457774], [11.838712, 1.5195, 1.433347], [9.459689, 0.0, 2.403429], [3.411451, 1.5195, 2.442727], [1.345476, 0.0, 3.159349], [7.452186, 1.5195, 3.119068], [5.154377, -0.0, 4.171498], [-1.017407, 1.5195, 4.142018], [8.970772, 0.0, 4.974599], [2.899218, 1.5195, 5.010889], [7.633197, -0.0, 1.765073], [1.512568, 1.5195, 1.756513], [3.24458, 0.0, 3.853358], [9.325012, 1.5195, 3.817096], [10.842099, -0.0, 1.146138], [4.790543, 1.5195, 1.178612], [-0.018542, 0.0, 4.432052], [6.149741, 1.5195, 4.47]]}}, {"material": "β-AlGaO₃", "is_an_ordered_model_of_an_alloy": true, "strains_along_the_cell_vectors_in_the_plane_percent": [1.85, 2.19], "principal_strains_in_the_plane_percent": [1.85, 2.19], "strain_along_the_growth_percent": -1.2, "mean_bonds_A": {"Al–O": 1.953, "Ga–O in tetrahedra": 1.854}, "electronic_permittivity_r2scan": 3.37, "share_of_exact_exchange": 0.297, "orbitals_of_the_edges_r2scan": {"valence": {"O 2p": 0.987, "Ga 3d": 0.01}, "conduction": {"O 2s": 0.306, "O 2p": 0.055, "Al 3s": 0.208, "Ga 4s": 0.427}}, "gap_eV": {"r²SCAN": 3.703, "HSE06": 4.825, "dielectric-dependent hybrid": 6.044, "that hybrid with spin–orbit coupling": 6.044}, "structure_before_relaxing_A": {"symbols": ["O", "O", "O", "O", "O", "O", "O", "O", "O", "O", "O", "O", "Al", "Al", "Al", "Al", "Ga", "Ga", "Ga", "Ga"], "cell": [[12.254, 0.0, 0.0], [0.0, 3.039, 0.0], [-1.359069, 0.0, 5.479847]], "positions": [[1.872412, 0.0, 0.602783], [7.999412, 1.5195, 0.602783], [5.728703, 0.0, 1.408321], [11.855703, 1.5195, 1.408321], [9.540145, 0.0, 2.394693], [3.413145, 1.5195, 2.394693], [1.354786, 0.0, 3.085154], [7.481786, 1.5195, 3.085154], [5.166228, 0.0, 4.071526], [-0.960772, 1.5195, 4.071526], [9.022519, 0.0, 4.877064], [2.895519, 1.5195, 4.877064], [7.660892, 0.0, 1.720672], [1.533892, 1.5195, 1.720672], [3.234039, 0.0, 3.759175], [9.361039, 1.5195, 3.759175], [10.872531, 0.0, 1.123369], [4.745531, 1.5195, 1.123369], [0.0224, 0.0, 4.356478], [6.1494, 1.5195, 4.356478]]}, "structure_after_relaxing_A": {"symbols": ["O", "O", "O", "O", "O", "O", "O", "O", "O", "O", "O", "O", "Al", "Al", "Al", "Al", "Ga", "Ga", "Ga", "Ga"], "cell": [[12.254, 0.0, 0.0], [0.0, 3.039, 0.0], [-1.439284, 0.0, 5.479322]], "positions": [[1.796307, -0.0, 0.633096], [7.923307, 1.5195, 0.633096], [5.776248, -0.0, 1.439448], [11.903248, 1.5195, 1.439448], [9.463234, 0.0, 2.381078], [3.336234, 1.5195, 2.381078], [1.351483, -0.0, 3.098244], [7.478483, 1.5195, 3.098244], [5.038468, -0.0, 4.039874], [-1.088532, 1.5195, 4.039874], [9.01841, 0.0, 4.846226], [2.89141, 1.5195, 4.846226], [7.634538, -0.0, 1.730602], [1.507538, 1.5195, 1.730602], [3.180178, 0.0, 3.74872], [9.307178, 1.5195, 3.74872], [10.885902, -0.0, 1.147825], [4.758902, 1.5195, 1.147825], [-0.071186, 0.0, 4.331497], [6.055814, 1.5195, 4.331497]]}}], "superlattice": {"thicknesses_A": {"β-Al₀.₂₅Ga₁.₇₅O₃": 14.0, "β-AlGaO₃": 13.7}, "atoms_held": [1, 4, 7, 10, 13, 16, 19, 21, 23, 25, 26, 28, 31, 34, 37, 39, 41, 44, 46, 48, 51, 53, 54, 56, 58, 60, 63, 66, 69, 72, 75, 78, 80, 82, 85, 88, 91, 93, 95, 98], "structure_before_relaxing_A": {"symbols": ["O", "O", "O", "O", "O", "O", "O", "O", "O", "O", "O", "O", "O", "O", "O", "O", "O", "O", "O", "O", "O", "O", "O", "O", "O", "O", "O", "O", "O", "O", "Al", "Al", "Al", "Ga", "Ga", "Ga", "Ga", "Ga", "Ga", "Ga", "Ga", "Ga", "Ga", "Ga", "Ga", "Ga", "Ga", "Ga", "Ga", "Ga", "O", "O", "O", "O", "O", "O", "O", "O", "O", "O", "O", "O", "O", "O", "O", "O", "O", "O", "O", "O", "O", "O", "O", "O", "O", "O", "O", "O", "O", "O", "Al", "Al", "Al", "Al", "Al", "Al", "Al", "Al", "Al", "Al", "Ga", "Ga", "Ga", "Ga", "Ga", "Ga", "Ga", "Ga", "Ga", "Ga"], "cell": [[12.254, 0.0, 0.0], [0.0, 3.039, 0.0], [5.164575, 0.0, 27.697582]], "positions": [[1.843575, 0.0, 0.601526], [12.701089, 0.0, 6.201237], [11.304603, 0.0, 11.800948], [7.944416, 1.5195, 0.662049], [6.54793, 1.5195, 6.26176], [5.151444, 1.5195, 11.861471], [5.793474, 0.0, 1.457774], [4.396988, 0.0, 7.057485], [3.000502, 0.0, 12.657196], [11.838712, 1.5195, 1.433347], [10.442226, 1.5195, 7.033058], [9.04574, 1.5195, 12.632769], [9.459689, 0.0, 2.403429], [8.063203, 0.0, 8.00314], [6.666717, 0.0, 13.602851], [3.411451, 1.5195, 2.442727], [2.014965, 1.5195, 8.042438], [12.872479, 1.5195, 13.642149], [1.345476, 0.0, 3.159349], [12.20299, 0.0, 8.75906], [7.452186, 1.5195, 3.119068], [6.0557, 1.5195, 8.718779], [5.154377, 0.0, 4.171498], [3.757891, 0.0, 9.771209], [11.236593, 1.5195, 4.142018], [9.840107, 1.5195, 9.741729], [8.970772, 0.0, 4.974599], [7.574286, 0.0, 10.57431], [2.899218, 1.5195, 5.010889], [13.756732, 1.5195, 10.6106], [7.633197, 0.0, 1.765073], [6.236711, 0.0, 7.364784], [4.840225, 0.0, 12.964495], [1.512568, 1.5195, 1.756513], [12.370082, 1.5195, 7.356224], [10.973596, 1.5195, 12.955935], [3.24458, 0.0, 3.853358], [1.848094, 0.0, 9.453069], [9.325012, 1.5195, 3.817096], [7.928526, 1.5195, 9.416807], [10.842099, 0.0, 1.146138], [9.445613, 0.0, 6.745849], [8.049127, 0.0, 12.34556], [4.790543, 1.5195, 1.178612], [3.394057, 1.5195, 6.778323], [14.251571, 1.5195, 12.378034], [12.235458, 0.0, 4.432052], [10.838972, 0.0, 10.031763], [6.149741, 1.5195, 4.47], [4.753255, 1.5195, 10.069711], [9.83945, 0.0, 17.372034], [8.400166, 0.0, 22.851357], [3.71245, 1.5195, 17.372034], [14.527166, 1.5195, 22.851357], [13.819391, 0.0, 18.178387], [12.380107, 0.0, 23.657708], [7.692391, 1.5195, 18.178387], [6.253107, 1.5195, 23.657708], [5.252377, 0.0, 19.120017], [16.067093, 0.0, 24.599339], [11.379377, 1.5195, 19.120017], [9.940093, 1.5195, 24.599339], [10.83391, 0.0, 14.35786], [9.394626, 0.0, 19.837182], [7.955342, 0.0, 25.316505], [4.70691, 1.5195, 14.35786], [15.521626, 1.5195, 19.837182], [14.082342, 1.5195, 25.316505], [14.520895, 0.0, 15.299491], [13.081611, 0.0, 20.778812], [11.642327, 0.0, 26.258135], [8.393895, 1.5195, 15.299491], [6.954611, 1.5195, 20.778812], [5.515327, 1.5195, 26.258135], [6.246837, 0.0, 16.105843], [4.807553, 0.0, 21.585165], [15.622269, 0.0, 27.064486], [12.373837, 1.5195, 16.105843], [10.934553, 1.5195, 21.585165], [9.495269, 1.5195, 27.064486], [15.677681, 0.0, 18.46954], [14.238397, 0.0, 23.948862], [9.550681, 1.5195, 18.46954], [8.111397, 1.5195, 23.948862], [12.662605, 0.0, 15.008336], [11.223321, 0.0, 20.487658], [9.784037, 0.0, 25.96698], [6.535605, 1.5195, 15.008336], [5.096321, 1.5195, 20.487658], [15.911037, 1.5195, 25.96698], [6.675045, 0.0, 17.886764], [5.235761, 0.0, 23.366085], [12.802045, 1.5195, 17.886764], [11.362761, 1.5195, 23.366085], [9.411241, 0.0, 15.591113], [7.971957, 0.0, 21.070436], [6.532673, 0.0, 26.549758], [3.284241, 1.5195, 15.591113], [14.098957, 1.5195, 21.070436], [12.659673, 1.5195, 26.549758]]}, "structure_after_relaxing_A": {"symbols": ["O", "O", "O", "O", "O", "O", "O", "O", "O", "O", "O", "O", "O", "O", "O", "O", "O", "O", "O", "O", "O", "O", "O", "O", "O", "O", "O", "O", "O", "O", "Al", "Al", "Al", "Ga", "Ga", "Ga", "Ga", "Ga", "Ga", "Ga", "Ga", "Ga", "Ga", "Ga", "Ga", "Ga", "Ga", "Ga", "Ga", "Ga", "O", "O", "O", "O", "O", "O", "O", "O", "O", "O", "O", "O", "O", "O", "O", "O", "O", "O", "O", "O", "O", "O", "O", "O", "O", "O", "O", "O", "O", "O", "Al", "Al", "Al", "Al", "Al", "Al", "Al", "Al", "Al", "Al", "Ga", "Ga", "Ga", "Ga", "Ga", "Ga", "Ga", "Ga", "Ga", "Ga"], "cell": [[12.254, 0.0, 0.0], [0.0, 3.039, 0.0], [5.164575, 0.0, 27.697582]], "positions": [[1.845136, 0.0, 0.602402], [12.701089, 0.0, 6.201237], [11.307008, 0.0, 11.80061], [7.928417, 1.5195, 0.657417], [6.54793, 1.5195, 6.26176], [5.161666, 1.5195, 11.863357], [5.785073, 0.0, 1.461203], [4.396988, 0.0, 7.057485], [3.011098, 0.0, 12.658349], [11.839349, 1.5195, 1.452792], [10.442226, 1.5195, 7.033058], [9.048484, 1.5195, 12.624318], [9.456177, 0.0, 2.396033], [8.063203, 0.0, 8.00314], [6.669518, 0.0, 13.629713], [3.411323, 1.5195, 2.437631], [2.014965, 1.5195, 8.042438], [12.868695, 1.5195, 13.654237], [1.347796, 0.0, 3.16309], [12.20299, 0.0, 8.75906], [7.451182, 1.5195, 3.118893], [6.0557, 1.5195, 8.718779], [5.154191, 0.0, 4.175294], [3.757891, 0.0, 9.771209], [11.234587, 1.5195, 4.14807], [9.840107, 1.5195, 9.741729], [8.970772, 0.0, 4.974599], [7.572269, 0.0, 10.57795], [2.899218, 1.5195, 5.010889], [13.75894, 1.5195, 10.614568], [7.624158, 0.0, 1.766682], [6.236711, 0.0, 7.364784], [4.856989, 0.0, 12.964867], [1.510983, 1.5195, 1.760249], [12.370082, 1.5195, 7.356224], [10.974538, 1.5195, 12.95208], [3.24622, 0.0, 3.851256], [1.848094, 0.0, 9.453069], [9.32535, 1.5195, 3.813916], [7.928526, 1.5195, 9.416807], [10.84682, 0.0, 1.142519], [9.445613, 0.0, 6.745849], [8.041239, 0.0, 12.352033], [4.783925, 1.5195, 1.162749], [3.394057, 1.5195, 6.778323], [14.248396, 1.5195, 12.382678], [12.235458, 0.0, 4.432052], [10.838211, 0.0, 10.030252], [6.149741, 1.5195, 4.47], [4.754195, 1.5195, 10.06965], [9.832916, 0.0, 17.368389], [8.400166, 0.0, 22.851357], [3.716687, 1.5195, 17.371914], [14.527166, 1.5195, 22.851357], [13.819391, 0.0, 18.178387], [12.378501, 0.0, 23.655766], [7.692391, 1.5195, 18.178387], [6.254192, 1.5195, 23.662564], [5.252377, 0.0, 19.120017], [16.066287, 0.0, 24.597368], [11.379377, 1.5195, 19.120017], [9.943938, 1.5195, 24.604425], [10.834291, 0.0, 14.373559], [9.394626, 0.0, 19.837182], [7.960147, 0.0, 25.316785], [4.699355, 1.5195, 14.338335], [15.521626, 1.5195, 19.837182], [14.078126, 1.5195, 25.315601], [14.536736, 0.0, 15.296946], [13.081611, 0.0, 20.778812], [11.653397, 0.0, 26.268725], [8.387775, 1.5195, 15.276679], [6.954611, 1.5195, 20.778812], [5.507187, 1.5195, 26.263915], [6.244619, 0.0, 16.098186], [4.807553, 0.0, 21.585165], [15.605232, 0.0, 27.055358], [12.384374, 1.5195, 16.104593], [10.934553, 1.5195, 21.585165], [9.51196, 1.5195, 27.076609], [15.677681, 0.0, 18.46954], [14.233623, 0.0, 23.950123], [9.550681, 1.5195, 18.46954], [8.117212, 1.5195, 23.951435], [12.681333, 0.0, 15.007188], [11.223321, 0.0, 20.487658], [9.793802, 0.0, 25.979902], [6.525727, 1.5195, 14.994131], [5.096321, 1.5195, 20.487658], [15.902592, 1.5195, 25.962877], [6.67287, 0.0, 17.882647], [5.235761, 0.0, 23.366085], [12.802922, 1.5195, 17.886456], [11.362761, 1.5195, 23.366085], [9.398261, 0.0, 15.588686], [7.971957, 0.0, 21.070436], [6.528528, 0.0, 26.53404], [3.293387, 1.5195, 15.588817], [14.098957, 1.5195, 21.070436], [12.669081, 1.5195, 26.571195]]}}, "run_times": ["r²SCAN relaxation of a strained layer in the DFT code (20 atoms): 27 s on 16 vCPUs (AMD EPYC).", "r²SCAN bands and permittivity of a strained layer in the DFT code (20 atoms): 83 s on 16 vCPUs (AMD EPYC).", "r²SCAN, HSE06, dielectric-dependent hybrid and spin–orbit levels of a strained layer in the DFT code (20 atoms): 134 s on 16 vCPUs (Intel Xeon).", "r²SCAN relaxation of a strained layer in the DFT code (20 atoms): 17 s on 16 vCPUs (AMD EPYC).", "r²SCAN bands and permittivity of a strained layer in the DFT code (20 atoms): 202 s on 16 vCPUs (AMD EPYC).", "r²SCAN, HSE06, dielectric-dependent hybrid and spin–orbit levels of a strained layer in the DFT code (20 atoms): 48 s on 16 vCPUs (AMD EPYC).", "r²SCAN relaxation of the superlattice (100 atoms): 135 s on 16 vCPUs (Intel Xeon)."]}